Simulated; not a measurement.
{"formula": "Y7O6F9", "space_group": "C2", "property": "refractive index and optical absorption", "method": {"name": "r²SCAN by independent particles, moved to HSE06's gap, without excitons, local fields, phonons or spin–orbit coupling", "program": "dft", "known_error": "In our tests on 54 crystals with direct gaps over 1.2 eV, it missed the refractive index measured below the gap by 3% on average, while Abbe numbers were about a quarter too high, and absorption near the edge was often only half the measured."}, "notes": ["The onsets share the error of HSE06's gap. In our tests on 19 crystals other than halides to which it gave over 6 eV, HSE06 missed the measured gap, mostly an edge of absorption, by 0.65 eV on average, and was usually too narrow.", "The remaining notes are on the crystal's structure and ground state.", "The gap in r²SCAN is typically 20 to 30% too narrow, by our tests."], "structure": {"cell": {"a": 38.525, "b": 5.526, "c": 5.437, "beta": 90.17}, "sites": [["Y", "4c", 0.0352, 0.0018, 0.2102], ["Y", "4c", 0.0352, 0.5028, 0.7912], ["Y", "4c", 0.1063, 0.0326, 0.7995], ["Y", "4c", 0.1061, 0.5282, 0.2069], ["Y", "4c", 0.1764, 0.5, 0.7887], ["Y", "4c", 0.1771, 0.9743, 0.2112], ["Y", "4c", 0.2495, 0.0494, 0.7761], ["O", "2a", 0, 0.2408, 0], ["O", "2a", 0, 0.7405, 0], ["O", "4c", 0.0718, 0.2768, 0.0186], ["O", "4c", 0.0716, 0.7773, 0.9849], ["O", "4c", 0.1431, 0.7519, 0.976], ["O", "4c", 0.1451, 0.2517, 0.0319], ["O", "4c", 0.216, 0.7701, 0.9618], ["F", "2b", 0, 0.3201, 0.5], ["F", "2b", 0, 0.8191, 0.5], ["F", "4c", 0.0658, 0.1769, 0.5291], ["F", "4c", 0.0659, 0.678, 0.4732], ["F", "4c", 0.1306, 0.3685, 0.5575], ["F", "4c", 0.1325, 0.8609, 0.4572], ["F", "4c", 0.1941, 0.6153, 0.4074], ["F", "4c", 0.1947, 0.132, 0.5932], ["F", "4c", 0.2144, 0.2703, 0.047], ["F", "4c", 0.2498, 0.4238, 0.6127]], "relaxed_in": "r²SCAN", "starting_structure": "a calculated one from the Materials Project"}, "values": {"refractive_index_at_long_wavelengths": 1.73, "electronic_permittivity": 3.0, "refractive_index_at_589_nm": 1.75, "refractive_index_at_589_nm_by_polarisation": {"along c": 1.72, "along b": 1.76, "along a": 1.76}, "birefringence_at_long_wavelengths": 0.039, "birefringence_at_589_nm": 0.042, "abbe_number": 61, "onset_of_direct_absorption_at_1_per_μm_eV": 7.09, "onset_above_band_gap_eV": 0.49, "onset_of_direct_absorption_at_10_per_μm_eV": 7.62, "direct_absorption_at_589_nm_per_μm": 0, "efficiency_of_an_ideal_solar_cell_0.5_μm_thick_by_direct_absorption_percent": 0.0}, "ground_state": {"method": "r²SCAN", "program": "dft", "energy_above_hull_meV_per_atom": 13, "magnetic_order": "none"}, "notes_on_the_results": {"notes": ["Every transition is moved up by 1.00 eV, which makes the least direct gap 6.66 eV, as in HSE06. The band gap in HSE06 is 6.60 eV, and without phonons nothing is absorbed between the two.", "The transition across r²SCAN's least direct gap, at Γ, is weak: its Kane energy 2|p|²/m is 0.03 eV, as a mean over polarisations. The first transition at that point whose mean Kane energy is 1 eV or more lies 1.10 eV higher.", "Direct absorption that is under 1 per μm, but can still matter in a thick piece, begins at the least direct gap of 6.66 eV.", "Some polarisation reaches 1 per μm at 7.02 eV, and at 7.69 eV all of them do, a spread of 0.68 eV. The first polarisation lies along a and the last along c, 89° apart.", "Up to 14 eV, the mean ε₂, smoothed by 0.1 eV, has peaks of 4.2 at 10.0 eV and 5.4 at 11.6 eV."]}, "run_times": {"this_property": ["HSE06 single point with band energies (44 atoms, 20 k-points, bands at 8 k-points): 66 s on 32 vCPUs (AMD EPYC).", "r²SCAN single point with independent-particle optics (44 atoms, 30 k-points, 381 bands, k·p interpolation between the k-points): 2.4 min on 16 vCPUs (AMD EPYC).", "r²SCAN single point with independent-particle optics (44 atoms, 30 k-points, 1 k-point for the optics, 158 empty bands): 52 s on 16 vCPUs (AMD EPYC).", "Together these used 87 vCPU-minutes."]}}